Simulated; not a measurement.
{"formula": "Gd3Au3Bi4", "space_group": "I-43d", "property": "Bader charges", "method": {"name": "r²SCAN+rVV10, with Bader's analysis of the density", "program": "our DFT code", "known_error": "In our tests on over 100 crystals, our DFT code's and VASP's mean charges of an element differed by 0.01 e in the median, and by about 0.3 e at most, in perchlorates, where our DFT code's match a calculation with all the electrons."}, "notes": ["A Bader charge is not an oxidation state: in a salt it's usually smaller, and in an alloy it also counts how the atoms share the space.", "Our own script averages the atoms' charges, and gives any maximum of the density on a bond between two like atoms of a non-metal or metalloid to those atoms.", "The values leave out spin–orbit coupling.", "The remaining notes are on the crystal's structure and ground state.", "The ground state's band edges weren't searched for again with spin–orbit coupling, so its gap with that may be too wide. The ground state's two gaps alone don't show whether spin–orbit coupling has inverted the bands.", "Without spin–orbit coupling, the gap in r²SCAN+rVV10 of a compound of Pb, Bi or Po can be far wider than the real one, as it is in PbTe and Bi₂Te₃.", "With spin–orbit coupling a gap in r²SCAN+rVV10 is usually too narrow, unless the bands are inverted, so it needn't be nearer the real one than the gap without.", "r²SCAN+rVV10 can choose the wrong magnetic order, or give one to a crystal that really has none."], "values": {"mean_charges_e": {"Gd": 1.63, "Au": -1.15, "Bi": -0.36}, "mean_basin_volumes_Å3": {"Gd": 18.9, "Au": 25.9, "Bi": 30.7}}, "structure": {"cell": {"a": 10.1}, "sites": [["Gd", "12a", 0.375, 0, 0.25], ["Au", "12b", 0.875, 0, 0.25], ["Bi", "16c", 0.0901, 0.0901, 0.0901]], "relaxed_in": "r²SCAN+rVV10", "starting_structure": "a calculated one from the Open Quantum Materials Database"}, "ground_state": {"method": "r²SCAN+rVV10", "program": "our DFT code", "energy_above_hull_meV_per_atom": 0, "magnetic_order": "antiferromagnetic"}, "run_times": {"this_property": ["Our DFT code, r²SCAN+rVV10 single point with Bader charges (40 atoms, 54 k-points, spin-polarised): 8.3 min on 16 vCPUs (AMD EPYC)."]}}